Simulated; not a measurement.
{"formula": "Mg2ScTaO6", "space_group": "R3", "property": "surface energy and band edges", "of": {"face": "(0 1 -1 5)", "terminations": ["O, with Mg at 0.39 Å and TaO at 0.49 Å beneath it as cut", "O, with ScO at 0.35 Å beneath it as cut"]}, "method": {"name": "r²SCAN on a slab", "program": "dft"}, "notes": ["The cut breaks 10.9 Mg–O (2.07 to 2.20 Å), 6.5 Sc–O (2.03 to 2.22 Å) and 4.3 Ta–O (2.06 Å) bonds per nm², for the two new faces together.", "The slab's two sides differ, so its energy and stress are their means, and any pair of numbers is in the order of the terminations.", "The slab is bare and stoichiometric. A learned potential (PET-OMat) chose its cut.", "The values leave out spin–orbit coupling.", "The remaining notes are on the crystal's structure and ground state.", "In a wide-gap oxide of Ti, V, Nb, Ta, Mo or W, the gap in r²SCAN is typically 0 to 15% below the measured edge of absorption, by our tests.", "With spin–orbit coupling a gap in r²SCAN is usually too narrow, so it needn't be nearer the real one than the gap without."], "caution": "Some of these results are doubtful; see the notes after them.", "values": {"mean_surface_energy_J_per_m2": null, "ionisation_energy_eV": null, "electron_affinity_eV": null}, "structure": {"cell": {"a": 5.201, "c": 14.052}, "sites": [["Mg", "3a", 0, 0, 0], ["Mg", "3a", 0, 0, 0.499], ["Sc", "3a", 0, 0, 0.7123], ["Ta", "3a", 0, 0, 0.2074], ["O", "9b", 0.0327, 0.3444, 0.2715], ["O", "9b", 0.0408, 0.6709, 0.7756]], "relaxed_in": "r²SCAN", "starting_structure": "a calculated one from the Alexandria database", "slab": {"atoms": 80, "thickness_A": 19.1, "surface_cell": {"a": 5.2, "b": 9.22, "gamma": 73.6}}}, "ground_state": {"method": "r²SCAN", "program": "dft", "energy_above_hull_meV_per_atom": 15, "magnetic_order": "none"}, "notes_on_the_results": {"notes": ["Those differ slightly, which adds to the error of any difference between the runs, and can by itself fail a check.", "As cut, the slab has an electric field inside, from a polar cut or from charge that passes between its sides, and it wasn't relaxed. Another termination of this face needn't have one. Such a field tilts a slab's levels, and makes its energy depend on its thickness. So its figures are unreliable, and none is given as a value."], "on_the_method": {"known_error": "None applies, since it gives no value."}}, "run_times": {"this_property": ["The learned potential PET-OMat, first guess at the structure, which DFT may not use (10 atoms): 10 s on 4 vCPUs (AMD EPYC).", "The learned potential PET-OMat, screening and relaxations of candidate slabs, 6 runs (at most 128 atoms): from 1.7 min (1 face) to 9.6 min (14 faces) on 16 vCPUs (AMD EPYC), summing to 22 min.", "r²SCAN single point, 2 runs (50 atoms, cell with vacuum): 34 s (16 k-points) and 1.8 min (121 k-points) on 16 vCPUs (AMD EPYC).", "r²SCAN single point, 8 runs: from 9 s (10 atoms, 96 k-points) to 40 s (40 atoms, 6 k-points, cell with vacuum) on 4 vCPUs (Intel Xeon), summing to 2.2 min.", "r²SCAN single point, 19 runs: from 15 s (40 atoms, 12 k-points, cell with vacuum) to 5.9 min (100 atoms, 64 k-points, cell with vacuum) on 16 vCPUs, summing to 26 min.", "r²SCAN relaxation in a fixed cell, 2 runs (9 k-points, cell with vacuum): 17 s (40 atoms, 5 steps) and 41 s (60 atoms, 7 steps) on 16 vCPUs (AMD EPYC).", "r²SCAN single point with band energies (60 atoms, 12 k-points, bands at 29 k-points, cell with vacuum): 69 s on 16 vCPUs (Intel Xeon).", "r²SCAN single point with band energies (10 atoms, 4×4×4 k-mesh, bands at 1 k-point): 6 s on 4 vCPUs (Intel Xeon).", "HSE06 single point with band energies (10 atoms, 4×4×4 k-mesh, bands at 5 k-points): 14 s on 16 vCPUs (AMD EPYC).", "HSE06 single point (40 atoms, 6 k-points, cell with vacuum): 50 s on 16 vCPUs (AMD EPYC).", "Together these used 15 vCPU-hours.", "These runs were for 8 cuts of its faces together."]}}